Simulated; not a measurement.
{"formula": "TiSiO4", "space_group": "F-43m", "property": "point defect", "of": {"defect": "Al on Ti's site"}, "method": {"name": "r²SCAN supercell at one k-point, searched from several starting structures in PBEsol, relaxed in VASP, given its energies by single points in our DFT code, corrected for its size, and set against HSE06's band edges", "program": "VASP 6.6.1 for the supercells' structures, with our DFT code for their energies, our DFT code for the band edges and the permittivity, and pydefect 0.10.1 for the correction", "known_error": "Twenty-four acceptors' levels were 0.26 eV from measured ones on average, and mostly too deep, and localised holes were up to 0.8 eV too deep; formation energies were 0.5 eV off for Schottky and Frenkel pairs, nearly all in halides, and a like calculation of neutral oxygen vacancies was 0.8 eV off. All those tests but the oxygen vacancies' had VASP's energies for the supercells, and not our DFT code's. The cells weren't relaxed again in our DFT code, which would usually change the energies only slightly. A capture's relaxation and emission peak are more sensitive to that."}, "notes": ["Charges from +1 to −1 were calculated, in a supercell of 48 atoms whose images lie 11.2 Å apart. There, at one mean-value k-point, away from Γ, VASP relaxed nine defect structures with PBEsol, and then, with r²SCAN, the best at each charge that the defect held. A relaxation stops, often at its first step in the second functional, once it is predicted to gain under 4 meV more in the first or 8 meV in the second, and that gain is counted. One that runs out of steps may have up to 50 meV left. The size correction (after Kumagai and Oba) uses a static permittivity of 4.7.", "Only the nearest neighbours are listed, so longer bonds may be left out. In such a compound of Ti, HSE06's gap may be too wide as well as too narrow, and the levels' depths err with it. The edges' error also passes into the formation energies of charged states, and of those with a shallow or localised carrier.", "The remaining notes are on the crystal's structure and ground state.", "In a wide-gap oxide of Ti, V, Nb, Ta, Mo or W, the gap in r²SCAN is typically 0 to 15% below the measured edge of absorption, by our tests."], "caution": "Some of these results are doubtful; see the notes after them.", "values": {"host_band_gap_eV": 5.86, "stable_charges": [0, -1], "further_charges_may_be_stable": true, "transition_levels": [{"charges": "0/-1", "above_valence_band_eV": 2.12, "below_conduction_band_eV": 3.73, "kind": "hole localised at the defect"}], "formation_energy_with_fermi_level_at_valence_band_top_eV": {"0": 1.36, "-1": 3.49}, "formation_energy_with_fermi_level_in_mid_gap_eV": 0.56, "growth_for_these_energies": {"favours_the_defect": "most", "chemical_potentials_from_elements_at_0_K_eV": {"Al": -6.64, "Ti": -7.78}, "in_equilibrium_with": ["the phases into which the crystal would decompose, in its place", "O₂ gas at 1000 K and 1 bar", "solid SiO₂ from the Materials Project", "solid TiO₂ from the Materials Project", "solid Al₂SiO₅ from the Materials Project"]}, "unpaired_electrons": {"0": 1, "-1": 0}, "capture_of_a_carrier": {"charge_before": 0, "captures": "electron", "zero_phonon_line_eV": 3.73, "relaxation_energy_eV": 1.23, "mean_phonon_energy_meV": 92, "huang_rhys_factor": 13.3, "classical_barrier_to_nonradiative_capture_eV": 1.28, "emission_peak_if_radiative_eV": 2.51, "emission_width_at_300_K_eV": 0.81}}, "structure": {"cell": {"a": 7.89}, "sites": [["Ti", "4a", 0, 0, 0], ["Si", "4c", 0.25, 0.25, 0.25], ["O", "16e", 0.1316, 0.1316, 0.1316]], "relaxed_in": "r²SCAN", "starting_structure": "a calculated one from the Alexandria database"}, "ground_state": {"method": "r²SCAN", "program": "our DFT code", "energy_above_hull_meV_per_atom": 85, "magnetic_order": "none"}, "notes_on_the_results": {"notes": ["Aligned by the mean electrostatic potential, HSE06's valence-band top lies 0.76 eV below r²SCAN's, and its conduction-band bottom 0.55 eV above r²SCAN's, whose gap is 4.55 eV with the supercell's settings. Unless it is said below, a deep level stays put while those edges move, so its depth changes by that edge's shift.", "The formation energies and levels are from single points in our DFT code with r²SCAN, at the same k-point, on the structures that VASP relaxed: the perfect cell's and the defect's at charges of +1, 0 and −1, and also as the trapped hole distorts it. The elements' energies are our DFT code's too, as the chemical potentials are. The structures, the spins, the orbitals that decide which states count and the relaxation that follows a capture are VASP's. So are r²SCAN's own gap and band edges above, and the energy by which the perfect crystal traps a carrier, which therefore compares only roughly with the energies here.", "At the level (0/−1) the hole is localised on a single O (one with 1 Al and 1 Si neighbours). Its energy is taken from the orbital that it empties, in the distorted cell with that orbital filled, since r²SCAN would spread it out, and moves with the valence-band top from r²SCAN to HSE06. It isn't known whether the defect can turn positive, since no starting structure put a second hole into the first one's distortion.", "At a charge of −1, it has 4 O at 1.75 Å, where Ti had 4 O at 1.80 Å. At a charge of 0 the defect has the localised hole. 79% of its orbital is on one O. The O's bond to Si, of 1.58 Å, lengthens by 0.12 Å, and its bond to Al, of 1.75 Å, lengthens by 0.12 Å.", "These energies put the crystal 85 meV per atom above its competing phases of other formulas, so it is taken as level with them, which narrows the chemical potentials' range or fixes them.", "At a charge of 0 the defect can capture an electron from the conduction-band bottom, which frees 3.73 eV. The atoms then move, by 1.8 amu^½ Å in mass-weighted distance, and give 1.23 eV to phonons, so the emission peaks at 2.51 eV. Of that relaxation, 0.39 eV is the correction for the cell's size, mostly for the ions' polarisation beyond it. The motion and its forces are only those within the cell. By the forces that set off that motion, the phonons' mean energy is 92 meV, and so the Huang–Rhys factor is 13. That makes the band 0.79 eV wide at half its height in the cold, and 0.81 eV at 300 K. The two states' parabolas cross 1.3 eV up, which is the classical barrier to capture without light. Any error in HSE06's gap passes into these energies. Stiff modes rule the phonons' mean energy, so the Huang–Rhys factor is a lower bound. The electron is taken from its band's edge, though by this method it first traps itself in this crystal, by 0.82 eV, which would lower the zero-phonon line by as much. In our tests in GaN, this method's emission peaks were 0.15 to 0.9 eV too low.", "These further numbers aren't settled. A state at a charge of +1 isn't counted, since this method can't put a further, loosely held hole on the same footing as the trapped first one. If it is counted, then by r²SCAN's own states, at +1, 0 and −1, without the trapped one, (+1/0) lies 0.61 eV above the valence-band top.", "By this method a hole also traps itself in the perfect crystal, by 0.41 eV, so no more than the rest of its depth binds it to the defect.", "O₂ is taken as no richer than at 1000 K and 1 bar, and all else is at 0 K. With the Fermi level less than 2.37 eV below the conduction-band bottom its energy is below zero, so it would form until it had pushed the Fermi level back. No growth is in equilibrium with so unstable a crystal. Its own atoms' chemical potentials are on average 0.08 eV higher than those that are used, and one element's may be many times that, which would shift the formation energies, but not the levels."]}, "run_times": {"this_property": ["Our DFT code, r²SCAN single point (6 atoms, 4×4×4 k-mesh): 4 s on 4 vCPUs (AMD EPYC).", "Our DFT code, HSE06 single point (6 atoms, 4×4×4 k-mesh): 13 s on 16 vCPUs (AMD EPYC).", "Our DFT code, r²SCAN single point with band energies (6 atoms, 6×6×6 k-mesh, bands at 4 k-points): 5 s on 4 vCPUs (AMD EPYC).", "Our DFT code, r²SCAN DFPT Γ-point phonons, permittivity and Born charges with their ground state (6 atoms, 4×4×4 k-mesh, further k-points of its own for the field's response): 20 s on 4 vCPUs (AMD EPYC).", "pydefect, finite-size charge corrections, 15 runs: 2 to 3 s each on 4 vCPUs (AMD EPYC), summing to 33 s.", "Our DFT code, r²SCAN single point, 5 runs (48 atoms, 1 k-point): from 17 s (charged cell) to 75 s (spin-polarised, charged cell) on 4 vCPUs (Intel Xeon), summing to 3.2 min.", "Our DFT code, r²SCAN single point with band energies (6 atoms, 6×6×6 k-mesh, bands at 18 k-points): 11 s on 4 vCPUs (Intel Xeon).", "Its runs, timed or not, include those on the perfect crystal, and any on an element, but not those behind its hull of competing phases."]}}